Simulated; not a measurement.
{"formula": "ZnIn2Se4", "space_group": "I-4", "property": "lattice thermal conductivity", "of": {"temperature_K": 600}, "method": {"name": "the phonons' Boltzmann equation with three-phonon, four-phonon and isotope scattering, and wave-like tunnelling between branches, on forces from r²SCAN+rVV10", "program": "The DFT code, phono3py 4.13 and FourPhonon 1.3, with our own scripts for the force constants", "known_error": "In our test of r²SCAN near 300 K on 44 crystals that are bonded in three dimensions, it lay typically 13% above single crystals' measured values and 50% above polycrystals', and one in ten was off by a factor of 2."}, "notes": ["The conductivity is a mean over directions, for the perfect lattice as it is at 0 K, whether or not that survives to this temperature.", "The force constants were fitted to the forces in 206 randomly displaced supercells, with Born charges found by perturbation theory with r²SCAN.", "The strongest bonds set the cubic forces' share, which says little of a loosely held atom.", "The carriers' medians are weighted by the heat that each mode carries, and that of the free path needn't be the product of the other two. These medians follow whichever modes still carry the heat, so more scattering can raise them.", "Branches are counted from the lowest at each wavevector.", "The phonons' mesh has 1,690 wavevectors, and a listed mode's share of the heat is that of all its equivalent wavevectors together. The modes nearest Γ also stand for the longer waves that the mesh misses, so their shares, and those of the lowest frequencies, depend on the mesh. The four-phonon rates are sampled at random, so the lifetime and share of a mode that is scattered mostly that way can be far off.", "Tunnelling between branches is in the conductivity, and is left out of the shares of the heat and of the medians.", "The grains' walls are taken to scatter every phonon. The values by axis within one grain have the bulk crystal's tunnelling.", "An element's sites are numbered in the order in which the structure lists them.", "Wavevectors q are in the reciprocal axes of the conventional cell.", "The remaining notes are on the crystal's structure and ground state.", "The gap in r²SCAN+rVV10 is typically 20 to 30% too narrow, by our tests."], "structure": {"cell": {"a": 5.702, "c": 11.535}, "sites": [["Zn", "2a", 0, 0, 0], ["In", "2b", 0, 0, 0.5], ["In", "2c", 0, 0.5, 0.25], ["Se", "8g", 0.2153, 0.2635, 0.8685]], "relaxed_in": "r²SCAN+rVV10", "starting_structure": "a measured one from the Crystallography Open Database"}, "values": {"conductivity_W_per_m_K": 2.3, "conductivity_by_axis_W_per_m_K": {"a": 2.2, "b": 2.2, "c": 2.4}, "isotopically_pure_conductivity_W_per_m_K": 2.3, "conductivity_in_100_nm_grains_W_per_m_K": 1.6, "conductivity_by_axis_within_one_100_nm_grain_W_per_m_K": {"a": 1.6, "b": 1.6, "c": 1.6}, "frequency_below_which_heat_is_carried_in_100_nm_grains_cm-1": {"50%": 39, "90%": 73}, "percent_of_heat_by_the_lowest_three_branches_in_100_nm_grains": 80, "lattice_thermal_diffusivity_mm2_per_s": 1.5, "isochoric_heat_capacity_MJ_per_m3_K": 1.53, "heat_carriers": {"median_free_path_nm": 32, "median_speed_km_per_s": 1.8, "median_lifetime_ps": 17, "percent_of_heat_capacity_that_carries_half_the_heat": 1.2}, "frequency_below_which_heat_is_carried_cm-1": {"50%": 34, "90%": 65}, "percent_of_heat_by_frequency_cm-1": {"0 to 10": 3, "10 to 20": 20, "20 to 30": 17, "30 to 40": 23, "40 to 50": 17, "50 to 60": 8, "60 to 70": 4, "70 to 80": 4, "over 80": 5}, "percent_of_heat_by_branch": {"1": 32, "2": 29, "3": 26, "4": 4, "5": 3, "6": 2, "7 to 21": 6}, "modes_that_carry_the_most_heat": [{"branch": 3, "at": "q = (1/13, 0, 1/5)", "equivalent_wavevectors": 8, "frequency_cm-1": 26, "speed_km_per_s": 3.3, "lifetime_ps": 33, "percent_of_heat": 3.0}, {"branch": 3, "at": "q = (1/13, 0, 0)", "equivalent_wavevectors": 4, "frequency_cm-1": 14, "speed_km_per_s": 3.1, "lifetime_ps": 76, "percent_of_heat": 2.9}, {"branch": 1, "at": "q = (1/13, 0, 0)", "equivalent_wavevectors": 4, "frequency_cm-1": 10, "speed_km_per_s": 2.2, "lifetime_ps": 130, "percent_of_heat": 2.4}, {"branch": 2, "at": "q = (1/13, 0, 0)", "equivalent_wavevectors": 4, "frequency_cm-1": 10, "speed_km_per_s": 2.2, "lifetime_ps": 110, "percent_of_heat": 2.1}, {"branch": 1, "at": "q = (1/13, 0, 1/5)", "equivalent_wavevectors": 8, "frequency_cm-1": 11, "speed_km_per_s": 1.6, "lifetime_ps": 83, "percent_of_heat": 1.9}, {"branch": 3, "at": "q = (1/13, 1/13, 1/5)", "equivalent_wavevectors": 8, "frequency_cm-1": 33, "speed_km_per_s": 3.5, "lifetime_ps": 19, "percent_of_heat": 1.6}, {"branch": 3, "at": "q = (0, 0, 1/5)", "equivalent_wavevectors": 2, "frequency_cm-1": 18, "speed_km_per_s": 3.1, "lifetime_ps": 58, "percent_of_heat": 1.6}, {"branch": 2, "at": "q = (1/13, 0, 1/5)", "equivalent_wavevectors": 8, "frequency_cm-1": 18, "speed_km_per_s": 2.4, "lifetime_ps": 33, "percent_of_heat": 1.5}], "heat_capacity_weighted_anharmonic_linewidth_percent_of_frequency": 2.3, "cubic_forces_at_classical_thermal_displacements_percent_of_harmonic": 27, "four_phonon_percent_of_heat_carrying_phonons_scattering": 18, "tunnelling_percent_of_conductivity": 5}, "ground_state": {"method": "r²SCAN+rVV10", "program": "dft", "energy_above_hull_meV_per_atom": 0, "magnetic_order": "none"}, "notes_on_the_results": {"notes": ["The conductivity would be 23% higher without four-phonon scattering, and unchanged in the relaxation-time approximation.", "Our own correction for the longest sound waves, which phono3py's mesh samples poorly, gives 9% of the conductivity.", "Tunnelling isn't calculated again for the mean values without four-phonon scattering, with one isotope of each element and in grains, but is held at 0.11 W/(m K).", "By the fitted force constants, the lowest optical mode at Γ is 67 cm⁻¹, moving the atoms mostly perpendicular to c, with 47% of its kinetic energy on In (26% on In2 and 22% on In1) and 43% on Se; and the lowest mode of the waves that double the cell, at q = (1/2, 1/2, 0), is 33 cm⁻¹, with 47% of its kinetic energy on In (31% on In2 and 17% on In1) and 44% on Se. Under 40 cm⁻¹ the fit can be off by tens of cm⁻¹, and can hide a weak instability.", "A separate calculation of its harmonic spectrum, by frozen waves, found no imaginary mode at its own wavevectors."]}, "run_times": {"this_property": ["Drawing of randomly displaced supercells: 1 s on 4 vCPUs (Intel Xeon).", "r²SCAN+rVV10 single point, 154 runs: from 8 s (28 atoms, 9 k-points) to 26 s (35 atoms, 12 k-points) on 16 vCPUs (AMD EPYC), summing to 33 min.", "r²SCAN+rVV10 single point, 56 runs: from 16 s (21 atoms, 9 k-points) to 36 s (28 atoms, 2×2×2 k-mesh) on 4 vCPUs (AMD EPYC), summing to 22 min.", "r²SCAN DFPT permittivity and Born charges with their ground state (7 atoms, 128 k-points, further k-points of its own for the field's response): 40 s on 16 vCPUs (AMD EPYC).", "phono3py and FourPhonon, phonon Boltzmann transport with three-phonon scattering and randomly sampled four-phonon processes, after a fit of force constants to given forces (7 atoms, 1,690 three-phonon q-points): 4.0 min on 16 vCPUs (Intel Xeon).", "Together these used 11 vCPU-hours."]}}